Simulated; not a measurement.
{"formula": "K2Zn(H2P2O7)2·2H2O", "space_group": "P-1", "property": "point defect", "of": {"defect": "Li on Zn's site"}, "method": {"name": "r²SCAN supercell at one k-point, searched from several starting structures in PBEsol, corrected for its size, and set against HSE06's band edges", "program": "VASP 6.6.1, with our DFT code for the band edges and the permittivity, and pydefect 0.10.1 for the correction", "known_error": "Twenty-four acceptors' levels were 0.26 eV from measured ones on average, and mostly too deep, and localised holes were up to 0.8 eV too deep; formation energies were 0.5 eV off for Schottky and Frenkel pairs, nearly all in halides, and a like calculation of neutral oxygen vacancies was 0.8 eV off."}, "notes": ["Charges from +1 to −1 were calculated, in a supercell of 93 atoms whose images lie 9.6 Å apart. There, at one mean-value k-point, away from Γ, VASP relaxed ten defect structures with PBEsol, and then, with r²SCAN, the best at each charge that the defect held. A relaxation stops, often at its first step in the second functional, once it is predicted to gain under 4 meV more in the first or 8 meV in the second, and that gain is counted. One that runs out of steps may have up to 50 meV left. The size correction (after Kumagai and Oba) uses a static permittivity of 5.1 to 6.6 by axis.", "The remaining notes are on the crystal's structure and ground state.", "The gap in r²SCAN is typically 20 to 30% too narrow, by our tests."], "caution": "Some of these results are doubtful; see the notes after them.", "structure": {"cell": {"a": 6.835, "b": 7.364, "c": 7.549, "alpha": 80.39, "beta": 72.46, "gamma": 82.96}, "sites": [["K", "2i", 0.3898, 0.7611, 0.2008], ["Zn", "1a", 0, 0, 0], ["H", "2i", 0.113, 0.3133, 0.7837], ["H", "2i", 0.1278, 0.1747, 0.642], ["H", "2i", 0.2508, 0.4529, 0.0315], ["H", "2i", 0.4477, 0.2259, 0.4266], ["P", "2i", 0.179, 0.2232, 0.2539], ["P", "2i", 0.2502, 0.6873, 0.7409], ["O", "2i", 0.0487, 0.2084, 0.7657], ["O", "2i", 0.0626, 0.7345, 0.6484], ["O", "2i", 0.2079, 0.1046, 0.1027], ["O", "2i", 0.2432, 0.8242, 0.8697], ["O", "2i", 0.2417, 0.488, 0.8317], ["O", "2i", 0.2661, 0.1433, 0.413], ["O", "2i", 0.2671, 0.4153, 0.1639], ["O", "2i", 0.4343, 0.7099, 0.5591]], "relaxed_in": "r²SCAN", "starting_structure": "a measured one from the Crystallography Open Database"}, "values": {"host_band_gap_eV": 7.13, "stable_charges": [1, 0, -1], "transition_levels": [{"charges": "+1/0", "above_valence_band_eV": null, "below_conduction_band_eV": null}, {"charges": "0/-1", "above_valence_band_eV": 2.23, "below_conduction_band_eV": 4.91, "kind": "hole localised at the defect"}], "formation_energy_with_fermi_level_at_valence_band_top_eV": {"+1": 1.43, "0": 1.68, "-1": 3.9}, "formation_energy_with_fermi_level_in_mid_gap_eV": 0.34, "growth_for_these_energies": {"favours_the_defect": "most", "chemical_potentials_from_elements_at_0_K_eV": {"Li": -3.77, "Zn": -2.83}, "in_equilibrium_with": ["O₂ gas at 1000 K and 1 bar", "solid K(H₃PO₄)(H₂PO₄) from the Materials Project", "solid KZn₂(HPO₄)(PO₄) from the Materials Project", "solid KH₂PO₄ from the Materials Project", "solid LiZnPO₄ from the Materials Project", "solid K₂Zn₃(P₂O₇)₂ from the Materials Project"]}, "unpaired_electrons": {"+1": 0, "0": 1, "-1": 0}, "capture_of_a_carrier": {"charge_before": 0, "captures": "electron", "zero_phonon_line_eV": 4.91, "relaxation_energy_eV": 1.74, "mean_phonon_energy_meV": 110, "huang_rhys_factor": 15.9, "classical_barrier_to_nonradiative_capture_eV": 1.43, "emission_peak_if_radiative_eV": 3.16, "emission_width_at_300_K_eV": 1.05}}, "ground_state": {"method": "r²SCAN", "program": "our DFT code", "energy_above_hull_meV_per_atom": 0, "magnetic_order": "none"}, "notes_on_the_results": {"notes": ["Aligned by the mean electrostatic potential, HSE06's valence-band top lies 0.93 eV below r²SCAN's, and its conduction-band bottom 0.36 eV above r²SCAN's, whose gap is 5.84 eV with the supercell's settings. Unless it is said below, a deep level stays put while those edges move, so its depth changes by that edge's shift.", "The level (+1/0) isn't settled, since if the localised hole comes out too deep, it comes out too near the valence band. The crossing (+1/−1) doesn't depend on that, and lies 1.24 eV above the valence-band top. At the level (0/−1) the hole is localised on a single O (one with 1 K, 1 Li and 1 P neighbours). Its energy is taken from the orbital that it empties, in the distorted cell with that orbital filled, since r²SCAN would spread it out, and moves with the valence-band top from r²SCAN to HSE06.", "At a charge of −1, it has 6 O at 2.12 to 2.18 Å, where Zn had 6 O at 2.08 to 2.11 Å. At a charge of +1, it has 6 O at 1.95 to 2.27 Å, where Zn had 6 O at 2.08 to 2.11 Å, and lies 0.3 Å off the site, and one O atom has moved 1.2 Å off its site, and two O have formed a bond of 1.48 Å. At a charge of 0 the defect has the localised hole. 74% of its orbital is on one O, with 23% in all on two more O nearby. The first O's bond to P, of 1.48 Å, lengthens by 0.08 Å, its bond to Li, of 2.13 Å, lengthens by 0.23 Å, and its bond to K, of 2.81 Å, lengthens by 0.18 Å. Another bond of 1.53 Å, between one H and one O, shortens by 0.37 Å. Farther out, one H at 2.61 Å moves most, by 0.31 Å.", "At a charge of 0 the defect can capture an electron from the conduction-band bottom, which frees 4.91 eV. The atoms then move, by 3.0 amu^½ Å in mass-weighted distance, and give 1.74 eV to phonons, so the emission peaks at 3.16 eV. Of that relaxation, 0.50 eV is the correction for the cell's size, mostly for the ions' polarisation beyond it. The motion and its forces are only those within the cell. By the forces that set off that motion, the phonons' mean energy is 110 meV, and so the Huang–Rhys factor is 16. That makes the band 1.03 eV wide at half its height in the cold, and 1.05 eV at 300 K. The two states' parabolas cross 1.4 eV up, which is the classical barrier to capture without light. Any error in HSE06's gap passes into these energies. Stiff modes rule the phonons' mean energy, so the Huang–Rhys factor is a lower bound. The electron is taken from its band's edge, though by this method it first traps itself in this crystal, by 0.42 eV, which would lower the zero-phonon line by as much. In our tests in GaN, this method's emission peaks were 0.15 to 0.9 eV too low.", "By this method a hole also traps itself in the perfect crystal, by 1.34 eV, so no more than the rest of its depth binds it to the defect.", "These numbers aren't settled, and are only for information. Counted from the valence-band top, the runs put the level (+1/0) at 0.25 eV.", "H₂ and O₂ are taken as no richer than at 1000 K and 1 bar, and all else is at 0 K. With the Fermi level less than 3.23 eV below the conduction-band bottom its energy is below zero, so it would form until it had pushed the Fermi level back.", "The charge 0 may not be stable, since its hole moves with a band edge that may lie far beyond HSE06's. This Li has no valence electron left to give once the defect's charge is −1, so at +1 the further holes are on the host's atoms. Only the nearest neighbours are listed, so longer bonds may be left out. HSE06 often makes so wide a gap too narrow, by a few tenths of an eV or, in the widest, by over 2 eV, so levels may lie further from one edge or both than is given, and one just inside the true gap may be missed. The edges' error also passes into the formation energies of charged states, and of those with a shallow or localised carrier."]}, "run_times": {"this_property": ["Our DFT code, r²SCAN single point (31 atoms, 36 k-points): 9 s on 16 vCPUs (AMD EPYC).", "Our DFT code, HSE06 single point with band energies (31 atoms, 3×3×3 k-mesh, bands at 1 k-point): 2.9 min on 16 vCPUs (AMD EPYC).", "Our DFT code, r²SCAN single point with band energies (31 atoms, 60 k-points, bands at 4 k-points): 11 s on 16 vCPUs (AMD EPYC).", "Our DFT code, r²SCAN DFPT Γ-point phonons, permittivity and Born charges with their ground state (31 atoms, 36 k-points, further k-points of its own for the field's response): 97 s on 16 vCPUs (AMD EPYC).", "pydefect, finite-size charge corrections, 18 runs: 2 to 4 s each on 4 vCPUs, summing to 45 s.", "Its runs, timed or not, include those on the perfect crystal, and any on an element, but not those behind its hull of competing phases."]}}